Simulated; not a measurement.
{"formula": "Mg2InPaO6", "space_group": "R3", "property": "relaxed structure and formation energy", "method": {"name": "r²SCAN", "program": "dft", "known_error": "On compounds of Pa to Cm in our tests, with or without rVV10, it missed over 50 measured formation enthalpies by 0.07 to 0.08 eV per atom and 147 volumes by 2.2% on average. Its competing phases and elements may have used any of our builds. Put on one zero, their energies agreed within 0.13 meV per atom in nine of ten, but about one magnetic run in fifty ended in another state."}, "notes": ["A learned potential took the relaxation's first steps, and DFT finished it. No distortion of lower symmetry was looked for, except any that an order of spins or orbitals brings, so the crystal may be unstable against one.", "The values with spin–orbit coupling rest on a further run, with no atom moved. All the others leave it out. With Pa to Cm we haven't tested the coupling's effect on the formation energy against measurement, and it can differ much between functionals and between programs.", "The hull is built from a list of measured and predicted phases of these elements, in the same method. Most of those were relaxed by a learned potential and then loosely by DFT, which in a few left the potential's cell as it was.", "In our tests the cohesive energies of Th to Cm missed by up to 1 eV per atom.", "A label such as Mg1 counts that element's sites, in the structure's order.", "Our list of phases has no other structure of this formula, so none was compared.", "Few compounds of Pa have been made, so a missing competing phase is likelier than usual.", "Protactinium has no stable isotope, so this crystal is radioactive.", "Where empty 5f levels set the gap, that in r²SCAN can be far narrower than a hybrid functional's, and we haven't tested it against measurement.", "With spin–orbit coupling a gap in r²SCAN is usually too narrow, so it needn't be nearer the real one than the gap without."], "values": {"formation_energy_eV_per_atom": -2.946, "energy_above_hull_meV_per_atom": 58, "cohesive_energy_eV_per_atom": 5.87, "band_gap_eV": 3.57, "gap_is_direct": false, "least_direct_gap_eV": 3.61, "density_g_per_cm3": 6.68, "volume_Å3_per_atom": 12.2, "magnetic_order": "none", "formation_energy_with_spin_orbit_eV_per_atom": -2.958, "band_gap_with_spin_orbit_eV": 3.41, "least_direct_gap_with_spin_orbit_eV": 3.44, "dimensions_of_bonding": 3, "is_polar": true, "nearest_neighbours_Å": {"Mg–O": 2.04, "In–O": 2.15, "Pa–O": 2.16}, "neighbours": {"Mg1": "6 O (3 at 2.05 and 3 at 2.20 Å) [MgO₆ octahedron, angles 79 to 103°]", "Mg2": "6 O (3 at 2.04 and 3 at 2.23 Å) [MgO₆ octahedron, angles 78 to 102°]", "In": "6 O (3 at 2.15 and 3 at 2.24 Å) [InO₆ octahedron, angles 78 to 104°]", "Pa": "6 O (3 at 2.16 and 3 at 2.22 Å) [PaO₆ octahedron, angles 78 to 105°]", "O1": "2 Mg at 2.05 and 2.23 Å, 1 In at 2.15 Å and 1 Pa at 2.22 Å", "O2": "2 Mg at 2.04 and 2.20 Å, 1 Pa at 2.16 Å and 1 In at 2.24 Å"}, "shortest_distances_of_other_pairs_Å": {"Mg–In": 3.04, "Mg–Pa": 3.05, "Mg–Mg": 3.93, "In–Pa": 3.94}, "lowest_mixture_of_other_formulas": [{"formula": "MgPa2O6", "space_group": "C2/c", "share_of_atoms": 0.45, "formation_energy_eV_per_atom": -3.667, "structure_is_from": "our own calculations"}, {"formula": "MgO", "space_group": "Fm-3m", "share_of_atoms": 0.3, "formation_energy_eV_per_atom": -2.973, "structure_is_from": "the Materials Project"}, {"formula": "In2O3", "space_group": "Ia-3", "share_of_atoms": 0.25, "formation_energy_eV_per_atom": -1.851, "structure_is_from": "the Materials Project"}], "energy_above_that_mixture_meV_per_atom": 58}, "structure": {"cell": {"a": 5.413, "c": 14.418}, "sites": [["Mg", "3a", 0, 0, 0], ["Mg", "3a", 0, 0, 0.4989], ["In", "3a", 0, 0, 0.2105], ["Pa", "3a", 0, 0, 0.7104], ["O", "9b", 0.0134, 0.3056, 0.6051], ["O", "9b", 0.0197, 0.711, 0.1036]], "relaxed_in": "r²SCAN", "before_relaxation": {"source": "a calculated one from the Alexandria database", "space_group": "R3", "cell": {"a": 5.467, "c": 14.633}, "sites": [["Mg", "3a", 0, 0, 0], ["Mg", "3a", 0, 0, 0.4979], ["In", "3a", 0, 0, 0.2099], ["Pa", "3a", 0, 0, 0.7086], ["O", "9b", 0.0119, 0.3048, 0.6057], ["O", "9b", 0.0152, 0.7067, 0.1038]]}}, "notes_on_the_results": {"notes": ["Through its 6 O, Mg1 shares a face with 1 In, edges with 3 Pa, and corners with 6 Mg (Mg–O–Mg 135 to 136°) and 3 In. Through its 6 O, Mg2 shares a face with 1 Pa, edges with 3 In, and corners with 6 Mg (Mg–O–Mg 135 to 136°) and 3 Pa. Through its 6 O, In shares a face with 1 Mg, edges with 3 Mg, and corners with 3 Mg and 6 Pa. Through its 6 O, Pa shares a face with 1 Mg, edges with 3 Mg, and corners with 3 Mg and 6 In.", "The formation energy is relative to hcp Mg, tetragonal In, tetragonal Pa and O₂ molecules.", "No moments survive from a start with parallel spins.", "The band gap is indirect, from the zone-boundary point k = (0.5, 0, 0.5) to Γ. The least direct gap lies at the zone-boundary point k = (0.5, 0, 0.5). Here k is in the reciprocal axes of the conventional cell."]}, "run_times": {"relaxation_and_ground_state": ["The learned potential PET-MAD, first guess at the structure, which DFT may not use (10 atoms): 13 s on 4 vCPUs (AMD EPYC).", "r²SCAN single point, 3 runs (10 atoms): from 16 s (4×4×4 k-mesh) to 24 s (7×7×7 k-mesh) on 4 vCPUs (Intel Xeon), summing to 63 s.", "r²SCAN relaxation (10 atoms, 98 k-points, 6 steps): 26 s on 4 vCPUs (Intel Xeon).", "r²SCAN single point with band energies, 3 runs (10 atoms, 98 k-points): from 12 s (bands at 19 k-points) to 23 s (bands at 89 k-points) on 4 vCPUs (Intel Xeon), summing to 48 s.", "r²SCAN+SOC single point with band energies (10 atoms, 4×4×4 k-mesh, bands at 10 k-points): 40 s on 4 vCPUs (Intel Xeon).", "r²SCAN+SOC single point with band energies (10 atoms, 4×4×4 k-mesh, with a search for the band edges over many further k-points): 8 s on 16 vCPUs (AMD EPYC).", "Together these used 15 vCPU-minutes."]}}